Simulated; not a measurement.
{"formula": "K7NbAs4", "space_group": "Pmn2_1", "property": "orbital make-up of the electronic states", "method": {"name": "r²SCAN+rVV10, with Löwdin's projections of the states", "program": "our DFT code", "known_error": "In our tests on 61 crystals, our DFT code and VASP agreed within 0.05 eV on a centre and 1 point on a share nine times in ten, but another choice of orbitals often changes a share by 10 to 60% of itself, and typically moves a centre by 0.1 eV, or by 0.3 for an early metal's d and 0.7 for a metal's p."}, "notes": ["Our DFT code projects the states on free atoms' orbitals, made orthogonal by Löwdin's method, and our own script averages over energy, so counts and shares are approximate.", "A shell's centre is the mean energy of the middle 80% of its filled states, over all its element's atoms, and its marks are the means around their 10% and 90% points. Its count includes its share of the bonds, so a formally empty shell has one too.", "Energies are from the valence-band top, and states are counted down to −17 eV. A shell may have gaps between its marks, so its centre is a mean and needn't be a level. Weight in a distant band can pull a mark far out, and the centre too.", "The shares of the highest filled and the lowest empty state are means over any states that are degenerate with them. Those within 0.3 eV can differ, since a flatter band nearby can outweigh that state.", "The rest of the states lies in shells that aren't named, such as most elements' outer s, or in no orbital, as between the atoms. Most metals' empty p shells aren't projected on, so their neighbours' counts and shares take in part of that weight.", "The remaining notes are on the crystal's structure and ground state.", "The gap in r²SCAN+rVV10 is typically 20 to 30% too narrow, by our tests."], "values": {"filled_shells": {"K 3p": {"electrons_per_atom": 6.0, "centre_eV": -14.55, "lower_mark_eV": -15.0, "upper_mark_eV": -14.2}, "Nb 4d": {"electrons_per_atom": 4.1, "centre_eV": null, "lower_mark_eV": null, "upper_mark_eV": -1.3}, "As 4s": {"electrons_per_atom": 1.7, "centre_eV": -9.16, "lower_mark_eV": -9.5, "upper_mark_eV": -9.0}, "As 4p": {"electrons_per_atom": 4.4, "centre_eV": -1.05, "lower_mark_eV": -1.9, "upper_mark_eV": -0.1}}, "shares_within_0.3_eV_of_the_valence_band_top_percent": {"As 4p": 92, "Nb 4d": 1, "the rest": 8}, "shares_within_0.3_eV_of_the_conduction_band_bottom_percent": {"Nb 4d": 45, "As 4p": 12, "As 4s": 6, "the rest": 38}, "shares_of_the_highest_filled_state_percent": {"As 4p": 95, "the rest": 5}, "shares_of_the_lowest_empty_state_percent": {"Nb 4d": 52, "As 4p": 9, "As 4s": 4, "the rest": 35}}, "structure": {"cell": {"a": 10.135, "b": 9.12, "c": 8.222}, "sites": [["K", "2a", 0, 0.0404, 0], ["K", "2a", 0, 0.3418, 0.2053], ["K", "2a", 0, 0.9109, 0.4727], ["K", "4b", 0.2093, 0.5348, 0.4921], ["K", "4b", 0.2149, 0.1667, 0.6628], ["Nb", "2a", 0, 0.6779, 0.8679], ["As", "2a", 0, 0.4127, 0.7889], ["As", "2a", 0, 0.685, 0.1696], ["As", "4b", 0.2057, 0.811, 0.772]], "relaxed_in": "r²SCAN+rVV10", "starting_structure": "a measured one from the Crystallography Open Database"}, "ground_state": {"method": "r²SCAN+rVV10", "program": "our DFT code", "energy_above_hull_meV_per_atom": 0, "magnetic_order": "none"}, "notes_on_the_results": {"notes": ["Part of Nb 4d lies far down, among the s bands, which pull its lower mark down to −5.1 eV, and can pull its centre too, which comes out at −1.62 eV, so neither is given as a value.", "The highest energy at which K 3p holds most of the states is −14.08 eV, and the next band begins 4.40 eV above that."]}, "run_times": {"this_property": ["Our DFT code, r²SCAN+rVV10 single point with density of states (24 atoms, 3×3×3 k-mesh, 252-point k-mesh for the density of states): 3.0 min on 16 vCPUs (AMD EPYC)."]}}